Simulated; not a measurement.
{"formula": "MgS", "space_group": "P4_2/mnm", "property": "effective masses", "method": {"name": "r²SCAN without spin–orbit coupling or phonons, as the bare bands' conductivity masses, averaged over each edge's carriers at 300 K", "program": "The DFT code and BoltzTraP2 26.3.1", "known_error": "In our tests against HSE06 with spin–orbit coupling, r²SCAN's mean masses were 8% off for the electrons of 12 semiconductors and 13% off for the holes of nine, which were mostly too light."}, "notes": ["A carrier's mass is the harmonic mean over directions.", "The distance to the next band is the least at one k-point, among the states within 0.1 eV of the edge.", "The remaining notes are on the crystal's structure and ground state.", "The gap in r²SCAN is typically 20 to 30% too narrow, by our tests."], "structure": {"cell": {"a": 6.824, "c": 4.064}, "sites": [["Mg", "4f", 0.1731, 0.1731, 0], ["S", "4g", 0.1885, 0.8115, 0]], "relaxed_in": "r²SCAN", "starting_structure": "a calculated one from the Alexandria database"}, "values": {"electron_mass_mₑ": 0.3, "electron_density_of_states_mass_mₑ": 0.3, "effective_density_of_conduction_states_at_300_K_per_cm3": 4e+18, "conduction_bottom_at": "Γ", "distance_to_the_next_conduction_band_eV": 1.1, "hole_mass_mₑ": 1.7, "hole_masses_by_direction_mₑ": {"in the ab plane": 1.4, "along c": 2.8}, "hole_density_of_states_mass_mₑ": 2.8, "effective_density_of_valence_states_at_300_K_per_cm3": 1.2e+20, "valence_top_at": "Γ", "distance_to_the_next_valence_band_eV": 0.03}, "ground_state": {"method": "r²SCAN", "program": "dft", "energy_above_hull_meV_per_atom": 51, "magnetic_order": "none"}, "notes_on_the_results": {"notes": ["The remaining notes are on the crystal's structure and ground state.", "The crystal lies 51 meV per atom above another structure of this formula, a measured one (COD 9008672) in space group Fm-3m."]}, "run_times": {"this_property": ["r²SCAN single point with band energies, 3 runs (8 atoms, 48 k-points): from 6 s (bands at 1 k-point) to 8 s (bands at 99 k-points) on 4 vCPUs (AMD EPYC), summing to 22 s.", "r²SCAN single point with band energies, 4 runs (8 atoms, 48 k-points): from 4 s (bands at 162 k-points) to 7 s (bands at 320 k-points) on 16 vCPUs (AMD EPYC), summing to 21 s.", "BoltzTraP2, band interpolation and Boltzmann transport (8 atoms, 5 bands, 495 irreducible k-points): 14 s on 4 vCPUs (AMD EPYC).", "Together these used 8.0 vCPU-minutes."]}}